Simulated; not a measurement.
{"formula": "Ca6AsN2Br3", "space_group": "C2/m", "property": "electric field gradients and quadrupole couplings", "method": {"name": "r²SCAN", "program": "dft", "known_error": "In our tests on 74 crystals, 83 quadrupole couplings of various elements lay typically 10% from the measured ones, and within 25% four times in five, though small ones can be far off."}, "notes": ["The gradients are for atoms at rest. Vzz is the tensor's principal value of largest size. A coupling is the size of eQVzz/h, for the isotope's tabulated quadrupole moment Q (Stone, IAEA, INDC(NDS)-0833, 2021). A site's number counts its element's sites in the structure's order.", "The remaining notes are on the crystal's structure and ground state.", "The gap in r²SCAN is typically 20 to 30% too narrow, by our tests."], "caution": "Some of these results are doubtful; see the notes after them.", "values": {"sites": {"Ca1": {"Vzz_1e21_V_per_m2": 1.95, "asymmetry": 0.72, "isotope": "43Ca", "quadrupole_coupling_size_MHz": 1.92, "highest_NQR_line_MHz": 0.389}, "Ca2": {"Vzz_1e21_V_per_m2": 1.99, "asymmetry": 0.69, "isotope": "43Ca", "quadrupole_coupling_size_MHz": 1.96, "highest_NQR_line_MHz": 0.399}, "As": {"Vzz_1e21_V_per_m2": 2.83, "asymmetry": 0.04, "isotope": "75As", "quadrupole_coupling_size_MHz": 21.3, "highest_NQR_line_MHz": 10.6}, "N": {"Vzz_1e21_V_per_m2": 1.04, "asymmetry": 0.03, "isotope": "14N", "quadrupole_coupling_size_MHz": 0.514, "highest_NQR_line_MHz": 0.389}, "Br1": {"Vzz_1e21_V_per_m2": -6.82, "asymmetry": 0.96, "Vzz_axis": "at 63° to its shortest bond (to Ca)", "isotope": "79Br", "quadrupole_coupling_size_MHz": 50.9, "highest_NQR_line_MHz": 29.1}, "Br2": {"Vzz_1e21_V_per_m2": 6.15, "asymmetry": 0.39, "Vzz_axis": "at 38° to its shortest bond (to Ca)", "isotope": "79Br", "quadrupole_coupling_size_MHz": 45.9, "highest_NQR_line_MHz": 23.5}}}, "structure": {"cell": {"a": 6.742, "b": 11.673, "c": 7.339, "beta": 107.87}, "sites": [["Ca", "4i", 0.3093, 0, 0.8156], ["Ca", "8j", 0.2472, 0.1855, 0.1849], ["As", "2a", 0, 0, 0], ["N", "4g", 0, 0.3334, 0], ["Br", "2d", 0, 0.5, 0.5], ["Br", "4h", 0, 0.1638, 0.5]], "relaxed_in": "r²SCAN", "starting_structure": "a calculated one from the Alexandria database"}, "ground_state": {"method": "r²SCAN", "program": "dft", "energy_above_hull_meV_per_atom": 44, "magnetic_order": "none"}, "notes_on_the_results": {"notes": ["By Löwdin's projections, Br1's p orbital along the axis of Vzz holds 1.86 electrons, and the two across it 1.81 each on average; Br2's p orbital along the axis of Vzz holds 1.79 electrons, and the two across it 1.85 each on average. These counts move charge from anions to cations, so they compare only between sites with like neighbours, and to about 0.03 electron. In our tests an imbalance of under 0.2 electron followed the gradient poorly.", "Where the asymmetry is near 1, Vzz's sign and axis say little."]}, "run_times": {"this_property": ["r²SCAN single point with electric field gradients (12 atoms, 180 k-points): 7 s on 16 vCPUs (Intel Xeon).", "r²SCAN single point (12 atoms, 180 k-points): 11 s on 16 vCPUs (Intel Xeon).", "Together these used 4.8 vCPU-minutes."]}}